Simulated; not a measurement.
{"formula": "ZnBe3Se4", "space_group": "P-43m", "property": "point defect", "of": {"defect": "Li on Zn's site"}, "method": {"name": "r²SCAN supercell at one k-point, searched from several starting structures in PBEsol, corrected for its size, and set against HSE06's band edges", "program": "VASP 6.6.1, with our DFT code for the band edges and the permittivity, and pydefect 0.10.1 for the correction", "known_error": "Twenty-four acceptors' levels were 0.26 eV from measured ones on average, and mostly too deep, and localised holes were up to 0.8 eV too deep; formation energies were 0.5 eV off for Schottky and Frenkel pairs, nearly all in halides, and a like calculation of neutral oxygen vacancies was 0.8 eV off."}, "notes": ["Charges from +1 to −1 were calculated, in a supercell of 64 atoms whose images lie 10.6 Å apart. There, at one mean-value k-point, away from Γ, VASP relaxed nine defect structures with PBEsol, and then, with r²SCAN, the best at each charge that the defect held. A relaxation stops, often at its first step in the second functional, once it is predicted to gain under 4 meV more in the first or 8 meV in the second, and that gain is counted. One that runs out of steps may have up to 50 meV left. The size correction (after Kumagai and Oba) uses a static permittivity of 8.1.", "The remaining notes are on the crystal's structure and ground state.", "The gap in r²SCAN is typically 20 to 30% too narrow, by our tests."], "caution": "Some of these results are doubtful; see the notes after them.", "values": {"host_band_gap_eV": 3.56, "stable_charges": [0, -1], "further_charges_may_be_stable": true, "transition_levels": [{"charges": "0/-1", "above_valence_band_eV": 0.2, "below_conduction_band_eV": 3.35, "kind": "hole localised at the defect"}], "formation_energy_with_fermi_level_at_valence_band_top_eV": {"0": 1.28, "-1": 1.49}, "formation_energy_with_fermi_level_in_mid_gap_eV": -0.29, "growth_for_these_energies": {"favours_the_defect": "most", "chemical_potentials_from_elements_at_0_K_eV": {"Li": -2.14, "Zn": -1.7}, "in_equilibrium_with": ["the phases into which the crystal would decompose, in its place", "elemental Se", "solid ZnSe from the Materials Project", "solid Li₂Se from the Materials Project"]}, "unpaired_electrons": {"0": 1, "-1": 0}, "capture_of_a_carrier": {"charge_before": 0, "captures": "electron", "zero_phonon_line_eV": 3.35, "relaxation_energy_eV": 0.44, "mean_phonon_energy_meV": 49, "huang_rhys_factor": 9.0, "classical_barrier_to_nonradiative_capture_eV": 4.79, "emission_peak_if_radiative_eV": 2.91, "emission_width_at_300_K_eV": 0.4}}, "structure": {"cell": {"a": 5.293}, "sites": [["Zn", "1a", 0, 0, 0], ["Be", "3c", 0, 0.5, 0.5], ["Se", "4e", 0.2618, 0.2618, 0.2618]], "relaxed_in": "r²SCAN", "starting_structure": "a calculated one, made by putting other elements into a structure from the Materials Project or the Crystallography Open Database and relaxing it with the learned potential PET-OMat"}, "ground_state": {"method": "r²SCAN", "program": "our DFT code", "energy_above_hull_meV_per_atom": 25, "magnetic_order": "none"}, "notes_on_the_results": {"notes": ["Aligned by the mean electrostatic potential, HSE06's valence-band top lies 0.34 eV below r²SCAN's, and its conduction-band bottom 0.06 eV above r²SCAN's, whose gap is 3.17 eV with the supercell's settings. Unless it is said below, a deep level stays put while those edges move, so its depth changes by that edge's shift.", "At the level (0/−1) the hole is localised on a single Se (one with 3 Be and 1 Li neighbours). Its energy is taken from the orbital that it empties, in the distorted cell with that orbital filled, since r²SCAN would spread it out, and moves with the valence-band top from r²SCAN to HSE06. It isn't known whether the defect can turn positive, since no starting structure put a second hole into the first one's distortion.", "At a charge of −1, it has 4 Se at 2.39 Å, where Zn had 4 Se at 2.40 Å. At a charge of 0 the defect has the localised hole. 60% of its orbital is on one Se, with 8% on another Se nearby. The first Se's 3 bonds to Be, of 2.22 Å, lengthen by 0.08 Å, and its bond to Li, of 2.40 Å, lengthens by 0.29 Å. The Se moves 0.21 Å relative to those neighbours.", "These energies put the crystal 25 meV per atom above its competing phases of other formulas, which is within the functional's error, so it is taken as level with them, which narrows the chemical potentials' range or fixes them.", "At a charge of 0 the defect can capture an electron from the conduction-band bottom, which frees 3.35 eV. The atoms then move, by 1.9 amu^½ Å in mass-weighted distance, and give 0.44 eV to phonons, so the emission peaks at 2.91 eV. Of that relaxation, 0.07 eV is the correction for the cell's size, mostly for the ions' polarisation beyond it. The motion and its forces are only those within the cell. By the forces that set off that motion, the phonons' mean energy is 49 meV, and so the Huang–Rhys factor is 9.0. That makes the band 0.35 eV wide at half its height in the cold, and 0.40 eV at 300 K. The two states' parabolas cross 4.8 eV up, which is the classical barrier to capture without light. Any error in HSE06's gap passes into these energies. Stiff modes rule the phonons' mean energy, so the Huang–Rhys factor is a lower bound. In our tests in GaN, this method's emission peaks were 0.15 to 0.9 eV too low.", "With the Fermi level less than 2.07 eV below the conduction-band bottom its energy is below zero, so it would form until it had pushed the Fermi level back.", "Only the nearest neighbours are listed, so longer bonds may be left out. HSE06 often makes so wide a gap too narrow, by a few tenths of an eV or, in the widest, by over 2 eV, so levels may lie further from one edge or both than is given, and one just inside the true gap may be missed. The edges' error also passes into the formation energies of charged states, and of those with a shallow or localised carrier."]}, "run_times": {"this_property": ["Our DFT code, r²SCAN single point (8 atoms, 54 k-points): 6 s on 4 vCPUs (AMD EPYC).", "Our DFT code, HSE06 single point (8 atoms, 32 k-points): 10 s on 16 vCPUs (AMD EPYC).", "Our DFT code, r²SCAN single point with band energies (8 atoms, 128 k-points, bands at 4 k-points): 9 s on 4 vCPUs (AMD EPYC).", "Our DFT code, r²SCAN DFPT Γ-point phonons, permittivity and Born charges with their ground state (8 atoms, 54 k-points, further k-points of its own for the field's response): 44 s on 4 vCPUs (AMD EPYC).", "pydefect, finite-size charge corrections, 11 runs: 3 to 5 s each on 4 vCPUs (AMD EPYC), summing to 36 s.", "Its runs, timed or not, include those on the perfect crystal, and any on an element, but not those behind its hull of competing phases."]}}